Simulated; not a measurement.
{"formula": "BiGa2AlO6", "space_group": "C2/c", "property": "refractive index and optical absorption", "method": {"name": "r²SCAN with spin–orbit coupling, by independent particles, with the shift that would give HSE06's gap without the coupling, and without excitons, local fields or phonons", "program": "dft", "known_error": "In our tests it missed 15 measured gaps of compounds of Tl, Pb or Bi by 0.4 eV on average, mostly too low, and eight refractive indices were 4% too high."}, "notes": ["Each transition is smeared by 0.1 eV, which limits how well an onset is placed.", "The remaining notes are on the crystal's structure and ground state.", "With spin–orbit coupling a gap in r²SCAN is usually too narrow, so it needn't be nearer the real one than the gap without."], "structure": {"cell": {"a": 11.132, "b": 8.834, "c": 6.272, "beta": 118.82}, "sites": [["Bi", "4e", 0, 0.2172, 0.25], ["Ga", "8f", 0.2034, 0.4414, 0.1716], ["Al", "4e", 0, 0.8258, 0.25], ["O", "8f", 0.0979, 0.2777, 0.0137], ["O", "8f", 0.112, 0.0778, 0.6749], ["O", "8f", 0.1553, 0.417, 0.4237]], "relaxed_in": "r²SCAN", "starting_structure": "a calculated one from the Alexandria database"}, "values": {"refractive_index_at_long_wavelengths": 1.96, "electronic_permittivity": 3.82, "refractive_index_at_589_nm": 2.01, "refractive_index_at_589_nm_by_polarisation": {"perpendicular to the bc plane": 1.97, "along b": 2.0, "along c": 2.07}, "birefringence_at_long_wavelengths": 0.089, "birefringence_at_589_nm": 0.096, "abbe_number": 22, "onset_of_direct_absorption_at_1_per_μm_eV": 4.27, "onset_above_band_gap_eV": 0.38, "onset_of_direct_absorption_at_10_per_μm_eV": 4.5, "direct_absorption_at_589_nm_per_μm": 0, "efficiency_of_an_ideal_solar_cell_0.5_μm_thick_by_direct_absorption_percent": 0.0}, "ground_state": {"method": "r²SCAN", "program": "dft", "energy_above_hull_meV_per_atom": 117, "magnetic_order": "none"}, "notes_on_the_results": {"notes": ["Every transition is moved up by 0.77 eV, which without the coupling would make the least direct gap 4.23 eV, as in HSE06. The coupling narrows r²SCAN's least direct gap by 0.34 eV, to 3.13 eV, which the shift makes 3.89 eV. It narrows r²SCAN's band gap by 0.34 eV, and the same change turns the 4.23 eV in HSE06 into 3.89 eV.", "Direct absorption that is under 1 per μm, but can still matter in a thick piece, begins at the least direct gap of 3.89 eV.", "Some polarisation reaches 1 per μm at 4.16 eV, and at 4.36 eV all of them do, a spread of 0.19 eV. The first polarisation lies along b and the last at 9° from a, 90° apart.", "Up to 11 eV, the mean ε₂, smoothed by 0.1 eV, has peaks of 3.7 at 4.8 eV, 4.0 at 5.8 eV and 3.4 at 8.2 eV.", "Without the coupling, by the same functional and shift, absorption would reach 1 per μm at 4.78 eV, which is 0.55 eV above its band gap of 4.23 eV; the spread between polarisations would be 0.27 eV; the index at 589 nm would be 1.97; the Abbe number would be 27.7; a film's efficiency would be 0.0%.", "The remaining notes are on the crystal's structure and ground state.", "Without spin–orbit coupling, a wide gap in r²SCAN of an oxide of Bi is typically within about 10% of the measured edge of absorption."]}, "run_times": {"this_property": ["r²SCAN single point (20 atoms, 36 k-points): 7 s on 4 vCPUs (AMD EPYC).", "HSE06 single point with band energies (20 atoms, 3×3×3 k-mesh, bands at 5 k-points): 21 s on 16 vCPUs (AMD EPYC).", "r²SCAN+SOC single point with band energies (20 atoms, 36 k-points, with a search for the band edges over many further k-points): 12 s on 16 vCPUs (AMD EPYC).", "r²SCAN+SOC single point with independent-particle optics (20 atoms, 45 k-points, 1,215-point k-mesh for the optics, 278 bands): 10 min on 16 vCPUs (AMD EPYC).", "r²SCAN single point with independent-particle optics (20 atoms, 45 k-points, 1,215-point k-mesh for the optics, 139 bands): 72 s on 16 vCPUs (AMD EPYC).", "r²SCAN single point with independent-particle optics (20 atoms, 75 k-points, 139 bands, k·p interpolation between the k-points): 52 s on 4 vCPUs (AMD EPYC).", "Together these used 3.3 vCPU-hours."]}}